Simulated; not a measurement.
{"step": "Ni(CO)4* → Ni(CO)3* + CO*", "face": "NiAl(100)", "about": "Part of a network of reactions for the thermal atomic layer deposition of NiAl on itself. The slab was cut from the crystal at rev-vdW-DF2's lattice (a = 2.881 Å), and is 8.6 Å thick, with its lowest 57% of atoms held and Al outermost. In rev-vdW-DF2 its surface energy is 26% above that of the lowest face that was tried, (110), at chemical potentials midway between those of the film's equilibria with its two neighbouring solids. In rev-vdW-DF2's tests of this slab with Cl, CO and an adatom, a finer k-mesh than the energies' moved an energy of adsorption by up to 0.02 eV (1.4%), a wider cell (where the site was the same) by 0.007 eV (0.4%), and more held layers by 0.03 eV (1.9%), where the percentages are of those energies' mean size.", "method": "Plane-wave PAW DFT in our DFT code. rev-vdW-DF2 made the structures and vibrations, from starts that learned potentials proposed, and r²SCAN+rVV10, optB88-vdW and RPBE are single points on those structures. optB88-vdW is close kin to rev-vdW-DF2, so their agreement shows little, and RPBE has no dispersion, so it binds large fragments too weakly. A star marks what is adsorbed. Each fragment is alone in its cell on a clean face, where a film that grows is crowded and rough. Energies are electronic, with no zero-point energy unless they say so. The slab is Al48Ni36, with its lowest 48 atoms held, in a cell of 1.00 nm² by 27.5 Å, with a dipole correction. Its k-mesh is 2×2 shifted for structures and 3×3 shifted for energies, which are extrapolated from a Gaussian smearing of 0.2 eV. Each energy had a search for lower electronic states. rev-vdW-DF2's also tested for a magnet, and the other methods have spin only where it found one. Wavenumbers are with the slab held still, so by the reduced mass the stretch of a bond to one of its atoms is too low, by up to about half where that atom is much the lighter. Reactants and products are each at their lowest found, and apart, from runs that aren't among those timed here. For a metal complex that any cycle doses, a whole silane, H2, O2, O3 and N2O, that is only among the forms in which it lands from the gas. Free molecules and solids were relaxed in rev-vdW-DF2 too, in cells and meshes of their own, and each method has one cutoff for them and the slab. Atoms count as bonded within 1.22 times the sum of their covalent radii plus 0.1 Å, and hollows of different stacking aren't told apart.", "search": "The learned potential PET-MAD began 18 scans and 40 guesses with the bonds half made, and refined the lowest, which it also tried at 24 other places. Another learned potential climbed from 32 copies of the lowest tops. DFT tried 3 of the lowest paths, and a lower one may exist. Moves between sites and conformers are taken to be faster than the step. One calculator jumped between all these structures, which is the likely cause of any warning on its trajectory's energy.", "known_errors": ["Against 15 barriers of small molecules on Ru, Rh, Ir and NiAl, derived from measurements (three are those of functionals that match molecular beams, one of them RPBE), the mean absolute error was 0.41 eV (46% of the mean size) in rev-vdW-DF2, 0.50 (55%) in r²SCAN+rVV10, 0.35 (39%) in optB88-vdW and 0.16 (18%) in RPBE. On average rev-vdW-DF2 put the 7 from the gas 0.56 eV (77%) too low, the 5 splittings on the surface 0.29 eV (31%) too low and the 3 recombinations 0.28 eV (22%) too high. In rev-vdW-DF2, 29 differences between them of over 0.2 eV (0.87 on average) were 58% off, and 86% had the right sign. So rev-vdW-DF2 missed our pass mark (0.2 eV and 25%, with differences under 50% off and 85% right in sign). RPBE met it. Trends between faces are barely tested. No measured case had a halogen, a precursor or a large ligand, or was on Mo or a silicide.", "In all 26 whole reactions that were checked against tabulated enthalpies (of metal halides, carbonyls and RuO₄), all four methods put the way from the gaseous precursor to the film too far uphill, by a mean 1.6 to 1.9 eV a molecule (47% to 57% of the mean size). Their spread doesn't show this error, and how it's shared among the steps is unknown.", "A random 162 steps were searched again on PET-MAD alone, about three times as hard and from another seed. In rev-vdW-DF2 its top was over 0.1 eV lower (about 14% of a typical barrier) in 24, and that much higher in 11. Only 10 of the lower ones were converged saddles that lead to the products, and those were at most 0.5 eV lower.", "As a test of the program alone, VASP made r²SCAN+rVV10 single points on the same structures for 1099 steps of smaller fragments without spin. Its barriers differed from our DFT code's by a mean 0.004 eV (0.6% of their mean size), and by at most 0.03."], "outcome": "On the lowest proposed path DFT found no saddle, and its start relaxed straight to the products. The top is no stationary point: DFT relaxed it with its reacting coordinates held where PET-MAD's path was highest, and with springs on any other bond within the adsorbate that was about to part.", "top_above_the_reactants_eV": {"rev-vdW-DF2": -0.01, "r²SCAN+rVV10": 0.05, "optB88-vdW": 0.0, "RPBE": -0.02, "range": "0.07 eV, of values near zero (0.06 eV without RPBE)"}, "top_above_the_free_molecule_eV": {"rev-vdW-DF2": -2.14, "r²SCAN+rVV10": -2.38, "optB88-vdW": -2.21, "RPBE": -0.6, "range": "1.78 eV, 97% of their mean size (0.24 eV without RPBE)", "signs": "agree"}, "reaction_energy_eV": {"rev-vdW-DF2": -1.05, "r²SCAN+rVV10": -1.05, "optB88-vdW": -1.03, "RPBE": -1.06, "range": "0.03 eV, 3% of their mean size (0.02 eV without RPBE)", "signs": "agree"}, "rates": {"about": "By transition-state theory, at kT/h over the highest in free energy of the top and the two sides, with no tunnelling, diffusion or count of equivalent paths. Where two fragments meet, a constant is per site, and is to be multiplied by both coverages. The adsorbate's atoms vibrate harmonically on a rigid slab, with imaginary modes and those under 50 cm⁻¹ raised to that, which understates the entropy of what is loosely bound.", "°C": [200, 300, 400], "forward": {"rev-vdW-DF2_zero_point_change_to_the_top_eV": -0.03, "rev-vdW-DF2_prefactor_over_the_top_at_300_°C_per_s": "8.5e+12", "log10_rate_constant_per_s": {"rev-vdW-DF2": [13.0, 13.1, 13.1], "r²SCAN+rVV10": [12.6, 12.7, 12.8], "optB88-vdW": [13.0, 13.1, 13.1], "RPBE": [13.0, 13.1, 13.1], "range": [0.4, 0.4, 0.3], "range_without_RPBE": [0.4, 0.4, 0.3]}}, "backward": {"rev-vdW-DF2_zero_point_change_to_the_top_eV": 0.0, "rev-vdW-DF2_prefactor_over_the_top_at_300_°C_per_s": "2.6e+12", "log10_rate_constant_per_s": {"rev-vdW-DF2": [1.1, 3.1, 4.6], "r²SCAN+rVV10": [0.7, 2.7, 4.2], "optB88-vdW": [1.3, 3.3, 4.7], "RPBE": [0.9, 3.0, 4.4], "range": [0.6, 0.6, 0.5], "range_without_RPBE": [0.6, 0.6, 0.5]}}, "from_the_gas": {"about": "Of an ideal gas that is trapped at every collision, and then either leaves or takes this step, on 15 sites a nm².", "collisions_per_site_and_s_at_10_Pa": [6200.0, 5600.0, 5200.0], "log10_chance_per_collision": {"rev-vdW-DF2": [0.0, 0.0, 0.0], "r²SCAN+rVV10": [0.0, 0.0, 0.0], "optB88-vdW": [0.0, 0.0, 0.0], "RPBE": [-0.2, -0.8, -1.4], "range": [0.2, 0.8, 1.4], "range_without_RPBE": [0.0, 0.0, 0.0]}}}, "in_rev-vdW-DF2": {"apart": {"Ni(CO)4*": "Ni to 2 Al; C to 2 Al (×2); O to 1 Al (×2)", "Ni(CO)3*": "Ni to 4 Al and 1 Ni; C to 1 Al (×2)", "CO*": "C to 4 Al and 1 Ni; O to 2 Al"}, "along_the_path": {"top": {"eV_against_the_top_on_the_structures_mesh": 0.0, "parting_Ni1–C8_Å": 2.45, "bonded": "Ni to 4 Al; C to 1 Al (×2); C to 4 Al and 1 Ni; O to 2 Al"}, "after": {"eV_against_the_top_on_the_structures_mesh": -0.15, "parting_Ni1–C8_Å": 3.06, "bonded": "Ni to 4 Al; C to 1 Al (×2); C to 4 Al and 1 Ni; O to 2 Al"}}, "at_the_top": {"bonds_to_the_slab_Å": {"Ni1–Al(s)": [2.57, 2.57, 2.74, 2.74], "C2–Al(s)": [2.05], "C6–Al(s)": [2.05], "C8–Al(s)": [1.99, 1.99, 2.4, 2.4], "C8–Ni(s)": [2.1], "O9–Al(s)": [1.93, 1.93]}, "own_bonds_Å": {"Ni1–C2": 2.0, "C2–O3": 1.18, "Ni1–C4": 1.8, "C4–O5": 1.15, "Ni1–C6": 2.0, "C6–O7": 1.18, "C8–O9": 1.47}, "bader_charge_e": -3.82, "bader_charges_e": {"Ni1": 0.07, "C2": 0.42, "O3": -1.06, "C4": 1.0, "O5": -1.09, "C6": 0.42, "O7": -1.06, "C8": -1.16, "O9": -1.35}, "work_function_eV": {"clean": 4.22, "with_it": 4.86}, "d_band_centre_of_the_bonded_atoms_when_clean_eV": -1.98, "largest_move_of_a_slab_atom_Å": 0.14, "wavenumbers_cm-1": "32 36 53 56 67 100 118 192 202 260 282 318 320 343 344 346 363 372 403 420 450 486 562 822 1790 1818 2043", "structure_Å": "Ni1 0.00 0.00 1.62; C2 -1.90 -0.44 2.05; O3 -2.33 -0.64 3.13; C4 0.76 -0.52 3.17; O5 1.29 -0.89 4.12; C6 -0.32 1.92 2.06; O7 -0.30 2.39 3.14; C8 1.84 -1.22 0.56; O9 2.93 -1.95 1.22; Al(s) -2.22 -0.29 0.04; Al(s) 0.09 -1.94 -0.06; Al(s) -0.59 2.16 0.04; Al(s) 1.83 0.67 -0.06; Ni(s) 2.14 -1.43 -1.50; Al(s) 2.61 -3.42 0.01; Al(s) 4.17 -1.09 0.01"}}, "notes": ["Another path has a saddle in rev-vdW-DF2, at +0.10 eV from this top."], "doubts": ["Some of these results are doubtful; see the notes after them."], "notes_on_the_results": {"doubts": ["On PET-MAD the molecule broke as it landed in 16 of 112 tries, so it probably also has a faster way to split than this one."]}, "run_times": ["a search for a fragment's poses with the learned potential PET-MAD (93 atoms): 1,319 s on 16 vCPUs (AMD EPYC).", "a search for a step's saddles with the learned potential PET-MAD (93 atoms): 1,093 s on 16 vCPUs (AMD EPYC).", "rev-vdW-DF2 search for a saddle and its ends in our DFT code, with the learned potential PET-MAD choosing the steps, 2 runs (93 atoms): 752 to 1,195 s each on 16 vCPUs (AMD EPYC, Intel Xeon).", "rev-vdW-DF2 relaxation of a slab in our DFT code (84 atoms): 53 s on 16 vCPUs (Intel Xeon).", "rev-vdW-DF2 single point on a slab in our DFT code, with a search for lower electronic states, 3 runs (84 to 93 atoms): 37 to 256 s each on 16 vCPUs (AMD EPYC, Intel Xeon).", "r²SCAN+rVV10 single point on a slab in our DFT code, with a search for lower electronic states, 2 runs (84 to 93 atoms): 129 to 130 s each on 16 vCPUs (AMD EPYC).", "optB88-vdW single point on a slab in our DFT code, with a search for lower electronic states, 2 runs (84 to 93 atoms): 44 to 73 s each on 16 vCPUs (AMD EPYC, Intel Xeon).", "RPBE single point on a slab in our DFT code, with a search for lower electronic states, 2 runs (84 to 93 atoms): 44 to 57 s each on 16 vCPUs (AMD EPYC, Intel Xeon).", "searches for saddles and their ends with a learned potential, and not DFT (93 atoms): 23 s on one shared H100.", "rev-vdW-DF2 force constants of an adsorbate by finite differences in our DFT code, 2 runs (93 atoms): 464 to 902 s each on 16 vCPUs (Intel Xeon)."]}